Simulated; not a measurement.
{"formula": "NaMn2AcF8", "space_group": "I-4", "property": "electric field gradients and quadrupole couplings", "method": {"name": "r²SCAN+U (U = 1.7 eV on Mn)", "program": "dft", "known_error": "In our tests on 74 crystals, none a known magnet or with a U, 83 quadrupole couplings lay typically 10% from the measured ones, but small ones can be far off, and in four salts with nearly degenerate d orbitals Fe's Mössbauer splittings were mostly 1.6 to 3 times too large."}, "notes": ["The gradients are for atoms at rest. Vzz is the tensor's principal value of largest size. A coupling is the size of eQVzz/h, for the isotope's tabulated quadrupole moment Q (Stone, IAEA, INDC(NDS)-0833, 2021). A site's number counts its element's sites in the structure's order.", "We haven't compared a gradient at Ac with measurement, so the known error doesn't cover it.", "The gradients are those of the magnetic state, whose order, uneven filling of the orbitals or slight distortion can give a site a gradient or an asymmetry that the structure's symmetry forbids. Where it makes a site's atoms differ, the largest is given. An NQR line leaves out the hyperfine field of that order, which would split it.", "The values leave out spin–orbit coupling.", "The remaining notes are on the crystal's structure and ground state.", "In our tests on five chlorides and bromides, the gap in r²SCAN with a U was up to 1.5 eV too narrow. We have tested no fluoride, whose gap may be several eV too narrow.", "r²SCAN+U can choose the wrong magnetic order, or give one to a crystal that really has none."], "structure": {"cell": {"a": 5.55, "c": 11.248}, "sites": [["Na", "2a", 0, 0, 0], ["Mn", "2b", 0, 0, 0.5], ["Mn", "2c", 0, 0.5, 0.25], ["Ac", "2d", 0, 0.5, 0.75], ["F", "8g", 0.1996, 0.2383, 0.5982], ["F", "8g", 0.1925, 0.7448, 0.1514]], "relaxed_in": "r²SCAN+U (U = 1.7 eV on Mn)", "starting_structure": "a calculated one from the Alexandria database"}, "values": {"sites": {"Na": {"Vzz_1e21_V_per_m2": 0.046, "asymmetry": 0.0, "Vzz_axis": "along c", "isotope": "23Na", "quadrupole_coupling_size_MHz": 0.117, "highest_NQR_line_MHz": 0.058}, "Mn1": {"Vzz_1e21_V_per_m2": 1.56, "asymmetry": 0.0, "isotope": "55Mn", "quadrupole_coupling_size_MHz": 12.4, "highest_NQR_line_MHz": 3.73}, "Mn2": {"Vzz_1e21_V_per_m2": 1.22, "asymmetry": 0.0, "isotope": "55Mn", "quadrupole_coupling_size_MHz": 9.77, "highest_NQR_line_MHz": 2.93}, "Ac": {"Vzz_1e21_V_per_m2": -0.53, "asymmetry": 0.0}, "F1": {"Vzz_1e21_V_per_m2": 3.83, "asymmetry": 0.11}, "F2": {"Vzz_1e21_V_per_m2": 3.75, "asymmetry": 0.15}}}, "ground_state": {"method": "r²SCAN+U", "program": "dft", "energy_above_hull_meV_per_atom": 71, "magnetic_order": "ferrimagnetic"}, "notes_on_the_results": {"notes": ["The remaining notes are on the crystal's structure and ground state.", "Its opposed Mn moments are equal, as in an antiferromagnet, and it counts as ferrimagnetic only because no symmetry relates their sites."]}, "run_times": {"this_property": ["r²SCAN+U single point with electric field gradients (12 atoms, 256 k-points, spin-polarised): 33 s on 16 vCPUs (Intel Xeon)."]}}